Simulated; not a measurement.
{"formula": "MoBrCl3", "space_group": "P-1", "property": "electric field gradients and quadrupole couplings", "method": {"name": "r²SCAN+U+rVV10 (U = 2.7 eV on Mo)", "program": "dft", "known_error": "In our tests on 74 crystals, none a known magnet or with a U, 83 quadrupole couplings lay typically 10% from the measured ones, but small ones can be far off, and in four salts with nearly degenerate d orbitals Fe's Mössbauer splittings were mostly 1.6 to 3 times too large."}, "notes": ["The gradients are for atoms at rest. Vzz is the tensor's principal value of largest size. A coupling is the size of eQVzz/h, for the isotope's tabulated quadrupole moment Q (Stone, IAEA, INDC(NDS)-0833, 2021). A site's number counts its element's sites in the structure's order.", "The gradients are those of the magnetic state, whose order, uneven filling of the orbitals or slight distortion can give a site a gradient or an asymmetry that the structure's symmetry forbids. Where it makes a site's atoms differ, the largest is given. An NQR line leaves out the hyperfine field of that order, which would split it.", "The remaining notes are on the crystal's structure and ground state.", "r²SCAN+U+rVV10 can choose the wrong magnetic order, or give one to a crystal that really has none.", "With a U, an order of the d orbitals can distort a crystal far more than it really does."], "caution": "The crystal's structure or ground state is in some doubt; see the notes after the results.", "values": {"sites": {"Mo": {"Vzz_1e21_V_per_m2": 14.6, "asymmetry": 0.41, "isotope": "95Mo", "quadrupole_coupling_size_MHz": 7.78, "highest_NQR_line_MHz": 2.26}, "Br": {"Vzz_1e21_V_per_m2": -32.7, "asymmetry": 0.26, "isotope": "79Br", "quadrupole_coupling_size_MHz": 244, "highest_NQR_line_MHz": 124}, "Cl1": {"Vzz_1e21_V_per_m2": -13.2, "asymmetry": 0.37, "Vzz_axis": "at 90° to its shortest bond (to Mo)", "isotope": "35Cl", "quadrupole_coupling_size_MHz": 26.0, "highest_NQR_line_MHz": 13.3}, "Cl2": {"Vzz_1e21_V_per_m2": -10.8, "asymmetry": 0.68, "Vzz_axis": "at 90° to its shortest bond (to Mo)", "isotope": "35Cl", "quadrupole_coupling_size_MHz": 21.3, "highest_NQR_line_MHz": 11.4}, "Cl3": {"Vzz_1e21_V_per_m2": -10.7, "asymmetry": 0.71, "Vzz_axis": "at 90° to its shortest bond (to Mo)", "isotope": "35Cl", "quadrupole_coupling_size_MHz": 21.2, "highest_NQR_line_MHz": 11.4}}}, "structure": {"cell": {"a": 6.84, "b": 6.981, "c": 6.987, "alpha": 103.51, "beta": 115.74, "gamma": 108.01}, "sites": [["Mo", "2i", 0.2428, 0.0009, 0.2434], ["Br", "2i", 0.4777, 0.1884, 0.7016], ["Cl", "2i", 0.0188, 0.8197, 0.8053], ["Cl", "2i", 0.0362, 0.3, 0.7696], ["Cl", "2i", 0.4679, 0.7028, 0.739]], "relaxed_in": "r²SCAN+U+rVV10 (U = 2.7 eV on Mo)", "starting_structure": "a calculated one, made by putting other elements into a structure from the Materials Project or the Crystallography Open Database and relaxing it with the learned potential PET-OMat"}, "ground_state": {"method": "r²SCAN+U+rVV10", "program": "dft", "energy_above_hull_meV_per_atom": 125, "magnetic_order": "antiferromagnetic"}, "notes_on_the_results": {"notes": ["By Löwdin's projections, Cl1's p orbital along the axis of Vzz holds 1.89 electrons, and the two across it 1.71 each on average; Cl2's p orbital along the axis of Vzz holds 1.91 electrons, and the two across it 1.72 each on average; Cl3's p orbital along the axis of Vzz holds 1.91 electrons, and the two across it 1.72 each on average. These counts move charge from anions to cations, so they compare only between sites with like neighbours, and to about 0.03 electron. In our tests an imbalance of under 0.2 electron followed the gradient poorly.", "The remaining notes are on the crystal's structure and ground state.", "The crystal's relaxation began in space group C2/m with 10 atoms in the primitive cell, and didn't keep that symmetry.", "The electrons with a U may settle in several states, and this is the lowest that a search found in this cell.", "A U works against bonds between atoms of Mo or W, and favours moments in their place. In this crystal, atoms of Mo or W have moments, and their polyhedra share edges or faces. Not all such neighbours really bond. But if these do, their moments, their couplings and the gap may be false, and a form with shorter bonds may be more stable.", "The gap in r²SCAN+U+rVV10 may be too narrow, but a U on Mo or W can also open a gap in a crystal that is really a metal."]}, "run_times": {"this_property": ["r²SCAN+U+rVV10 single point with electric field gradients (20 atoms, 90 k-points, spin-polarised): 88 s on 16 vCPUs (AMD EPYC).", "r²SCAN+U+rVV10 single point (20 atoms, 90 k-points, spin-polarised): 1.9 min on 16 vCPUs (Intel Xeon).", "Together these used 53 vCPU-minutes."]}}